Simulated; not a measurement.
{"formula": "La2NiTe", "space_group": "R-3m", "property": "electric field gradients and quadrupole couplings", "method": {"name": "r²SCAN+rVV10", "program": "our DFT code", "known_error": "In our tests on 74 crystals, 83 quadrupole couplings of various elements lay typically 10% from the measured ones, and within 25% four times in five, though small ones can be far off."}, "notes": ["The gradients are for atoms at rest. Vzz is the tensor's principal value of largest size. A coupling is the size of eQVzz/h, for the isotope's tabulated quadrupole moment Q (Stone, IAEA, INDC(NDS)-0833, 2021).", "Spin–orbit coupling is left out, which can move the gradients at and beside Te. In our tests it moved some heavy elements' by next to nothing, and Bi's in Bi₂Se₃ by over half.", "The gradient at Ni is less sure than the known error says. In our repeats of gradients over 0.3 × 10²¹ V/m² that passed our other checks, our DFT code's and VASP's sizes differed by over a quarter at 17 of 48 sites of Ni and 12 of 44 of Ir, against 4% of all others."], "caution": "Some of these results are doubtful; see the notes after them.", "values": {"sites": {"La": {"Vzz_1e21_V_per_m2": -7.64, "asymmetry": 0.0, "Vzz_axis": "along c", "isotope": "139La", "quadrupole_coupling_size_MHz": 38.0, "highest_NQR_line_MHz": 8.15}, "Ni": {"Vzz_1e21_V_per_m2": -1.15, "asymmetry": 0.0, "isotope": "61Ni", "quadrupole_coupling_size_MHz": 4.49, "highest_NQR_line_MHz": 2.24}, "Te": {"Vzz_1e21_V_per_m2": 4.68, "asymmetry": 0.0}}}, "structure": {"cell": {"a": 4.203, "c": 23.076}, "sites": [["La", "6c", 0, 0, 0.2632], ["Ni", "3a", 0, 0, 0], ["Te", "3b", 0, 0, 0.5]], "relaxed_in": "r²SCAN+rVV10", "starting_structure": "a calculated one from the Alexandria database"}, "ground_state": {"method": "r²SCAN+rVV10", "program": "our DFT code", "energy_above_hull_meV_per_atom": 105, "magnetic_order": "none"}, "notes_on_the_results": {"notes": ["At Ni and Te, a coarser mesh of k-points may change the gradient by up to a quarter, or by 0.04 × 10²¹ V/m² where it is small."]}, "run_times": {"this_property": ["Our DFT code, r²SCAN+rVV10 single point with electric field gradients, 2 runs (4 atoms): 14 s (10,584 k-points) and 27 s (4,000 k-points) on 16 vCPUs."]}}